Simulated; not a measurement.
{"formula": "Ag2MgSiS4", "space_group": "I-4", "property": "point defect", "of": {"defect": "Dy on Ag's site", "site": ["Ag", "2c", 0, 0.5, 0.25]}, "method": {"name": "HSE06 supercell at one k-point, with the atoms held where r²SCAN left them after a search in PBEsol, and corrected for its size, with the 4f electrons of Dy held in the core, as many as Dy³⁺ has", "program": "VASP 6.6.1, with our DFT code for the band gap and the permittivities, and pydefect 0.10.1 for the correction", "known_error": "This sort of defect wasn't checked systematically, but donors' levels deeper than 0.1 eV were 0.3 eV from measured ones on average, and anion vacancies' 0.5 eV; any level at which the 4f shell of Dy gains or loses an electron is missing, and so is any charge that needs one."}, "notes": ["Only the nearest neighbours are listed, so longer bonds may be left out.", "The remaining notes are on the crystal's structure and ground state.", "r²SCAN puts Cu's and Ag's filled d levels too high, so such a compound's gap is typically 0.6 to 1.1 eV too narrow, and can close."], "caution": "Some of these results are doubtful; see the notes after them.", "values": {"host_band_gap_eV": 2.93, "stable_charges": [2, 1, 0], "further_charges_may_be_stable": true, "transition_levels": [{"charges": "+2/+1", "above_valence_band_eV": 1.91, "below_conduction_band_eV": 1.02}, {"charges": "+1/0", "above_valence_band_eV": 2.65, "below_conduction_band_eV": 0.28}]}, "structure": {"cell": {"a": 5.714, "c": 10.617}, "sites": [["Ag", "2a", 0, 0, 0], ["Ag", "2c", 0, 0.5, 0.25], ["Mg", "2b", 0, 0, 0.5], ["Si", "2d", 0, 0.5, 0.75], ["S", "8g", 0.2088, 0.276, 0.6348]], "relaxed_in": "r²SCAN", "starting_structure": "a calculated one from the Alexandria database"}, "ground_state": {"method": "r²SCAN", "program": "our DFT code", "energy_above_hull_meV_per_atom": 6, "magnetic_order": "none"}, "notes_on_the_results": {"notes": ["Charges from +2 to 0 were calculated, in a supercell of 48 atoms whose images lie 10.5 Å apart. There, at one mean-value k-point, away from Γ, VASP relaxed 14 defect structures with PBEsol, and then, with r²SCAN, the best at each charge that the defect held. A relaxation stops, often at its first step in the second functional, once it is predicted to gain under 4 meV more in the first or 8 meV in the second, and that gain is counted. One that runs out of steps may have up to 50 meV left. The size correction (after Kumagai and Oba) uses a static permittivity of 7.3 to 7.9 by axis. Of two sites it is on the one that is lowest at a charge of +2, by 0.09 eV in PBEsol. Its other charges were started only there, and on another site its levels may differ.", "VASP then ran HSE06 on three of the defect's structures and on the perfect cell, with the atoms held. Those are the states that were stable in r²SCAN or might become so, and the hybrid hasn't tested any other charge. The valence-band top is the perfect cell's highest level, moved by r²SCAN's step from its k-point to the true top, and the gap of 2.9 eV is HSE06's by our DFT code.", "As the Fermi level rises through the gap, the defect's charge goes from +2 to +1, then 0. (+2/+1) lies 1.91 eV above the valence-band top and 1.02 eV below the conduction-band bottom. (+1/0) lies 2.65 eV above the valence-band top and 0.28 eV below the conduction-band bottom. No negative state was found to be stable in the gap.", "Counting from the valence-band top, the study from r²SCAN's energies, in the same gap, has (+2/+1) at 1.94 eV; (+1/0) at 2.55 eV.", "At a charge of +2, it has 4 S at 2.62 Å, where Ag had 4 S at 2.60 Å. At a charge of +1, with one unpaired electron and 75% of the atoms' spin on one Dy, it has 4 S at 2.65 Å, where Ag had 4 S at 2.60 Å. At a charge of 0, it has 4 S at 2.63 to 2.74 Å and 1 Ag at 2.85 Å, where Ag had 4 S at 2.60 Å, and lies 0.3 Å off the site, and one Ag atom has moved 1.3 Å towards the defect's site.", "The 4f electrons of Dy are held in the core, so any band edge, level or trapping that they would bring is left out. No run was made at a negative charge, since the search stops where PBEsol shows no level of the defect's own for more electrons, so such a state isn't ruled out.", "HSE06 often makes so wide a gap too narrow, by a few tenths of an eV or, in the widest, by over 2 eV, so levels may lie further from one edge or both than is given, and one just inside the true gap may be missed."]}, "run_times": {"this_property": ["Our DFT code, r²SCAN single point (8 atoms, 4×4×4 k-mesh): 7 s on 4 vCPUs (Intel Xeon).", "Our DFT code, HSE06 single point with band energies (8 atoms, 4×4×4 k-mesh, bands at 1 k-point): 26 s on 16 vCPUs (Intel Xeon).", "Our DFT code, r²SCAN single point with band energies (8 atoms, 5×5×5 k-mesh, bands at 4 k-points): 6 s on 4 vCPUs (Intel Xeon).", "Our DFT code, r²SCAN DFPT Γ-point phonons, permittivity and Born charges with their ground state (8 atoms, 5×5×5 k-mesh, further k-points of its own for the field's response): 38 s on 16 vCPUs (Intel Xeon).", "pydefect, finite-size charge corrections, 12 runs: 2 to 4 s each on 4 vCPUs (AMD EPYC), summing to 33 s.", "Its runs, timed or not, include those on the perfect crystal, and the semilocal search for the defect's structures."]}}